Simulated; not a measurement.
{"material": "amorphous Ge₃₁Se₄₆S₂₃", "family": "infrared chalcogenide glasses", "design": {"base": "Se", "second": "Ge", "second_percent": 31, "third": "S", "third_percent": 23, "fourth": null, "fourth_percent": 0}, "nominal_atomic_percent": {"Ge": 31.0, "S": 23.0, "Se": 46.0}, "method": "One cell of this glass, which learned potentials quenched from the melt and DFT then relaxed. One cell's values scatter about the glass's. The melts were cooled under a load, which was chosen to bring six trial glasses near their measured densities. So fast a quench leaves more disorder than a real glass has, and the composition may really crystallise or unmix. VASP then calculated the cells in r²SCAN+rVV10 at one k-point, without spin. A cell counts as relaxed if no force is over 0.15 eV/Å. A learned potential proposes how the ions follow a strain or a field, and directions in which it slides are pinned. That can leave one cell's modulus a fifth too high. The moduli are Voigt's averages, an upper bound. Neighbours are counted within 0.4 Å of the sum of their covalent radii but not across four-membered rings, and their means are over the atoms. The mean bond length averages each kind of bond's median. The formation energy is from the elements' crystals and molecules, whose runs had their own cutoff and k-meshes, with no correction. The electrons' responses are plain r²SCAN's. The spectrum is of independent electrons on a finer mesh, with the empty bands raised by HSE06's shift. Tauc's line is fitted where α is 100,000 to 400,000 per cm. The index is at 1550 nm, from that spectrum alone. The index leaves out the defects' absorption, below the Tauc gap or under 0.25 eV in r²SCAN. A nearly gapless cell's index can be a fifth from the others'.", "check_against_measurements": {"summary": "Against measurements on chalcogenide films and glasses, this method's mean error, and its root-mean-square error in a change, were: density 3% low and 4% (32 cases, and 1 with no value); Young's modulus 14% low and 20% (32 cases); index 7% high and 11% (18 cases); dielectric constant κ 4% high and 24% (8 cases, and 2 with no value); Tauc gap 22% low and 29% (27 cases). Over amorphous materials of all sorts, they were 1% high and 2% for 50 bond lengths, and 1% high and 13% for 53 coordination numbers. Between like materials the Tauc gap did no better than predicting no change. There were too few cases to judge dielectric constant κ. No formation energy or thermal conductivity was compared.", "properties": {"density": {"bar": "met", "least_change_taken_as_resolved": "10%"}, "Young's modulus": {"bar": "missed, with an error in a change of 20%, against a bar of 13% and 44% for predicting no change", "least_change_taken_as_resolved": "22%"}, "refractive index": {"bar": "missed, with an error in a change of 11%, against a bar of 3.5% and 22% for predicting no change", "least_change_taken_as_resolved": "13%"}, "mean bond length": {"bar": "missed, with an error in a change of 2.7% among films, against a bar of 2% and 22% for predicting no change", "least_change_taken_as_resolved": "4%"}, "mean coordination number": {"bar": "missed, with an error in a change of 13% (15% among films), against a bar of 10% and 69% for predicting no change", "least_change_taken_as_resolved": "17%"}}, "failed": {"Tauc gap, between like materials": "an error in a change of 29%, against a bar of 9% and 24% for predicting no change"}}, "atoms_in_the_cell": {"Ge": 31, "S": 23, "Se": 46}, "density_g_per_cm3": 3.67, "youngs_modulus_gpa": 14.021, "mean_coordination": 2.62, "mean_bond_length_angstrom": 2.327, "formation_energy_ev_per_atom": -0.214, "static_dielectric_constant": 7.157, "refractive_index": 2.303, "tauc_gap_ev": 1.803, "bulk_modulus_gpa": 11.687, "shear_modulus_gpa": 5.393, "electronic_dielectric_constant": 5.275, "hse06_gap_between_levels_at_gamma_ev": 1.228, "failures": [], "structure_from_the_learned_potential": {"cubic_cell_side_angstrom": 14.361, "positions_angstrom": {"Ge": [[6.215, 12.512, 8.335], [8.508, 1.352, 13.012], [10.813, 9.611, 9.849], [3.552, 5.85, 3.998], [9.177, 5.22, 7.59], [1.71, 4.694, 1.45], [13.187, 4.075, 13.672], [1.782, 13.004, 0.668], [0.076, 11.283, 4.896], [7.487, 8.655, 0.133], [4.488, 3.495, 8.087], [7.402, 10.85, 3.064], [7.064, 5.169, 9.8], [3.616, 10.507, 9.501], [3.098, 13.692, 3.856], [12.959, 12.711, 1.991], [12.569, 4.669, 2.639], [11.531, 5.133, 5.763], [7.457, 14.093, 10.645], [10.964, 8.769, 12.749], [1.522, 12.376, 11.381], [10.609, 2.49, 1.018], [5.33, 7.872, 11.302], [13.725, 4.407, 9.863], [13.791, 10.709, 13.698], [4.012, 1.536, 5.863], [10.912, 12.921, 4.967], [2.163, 5.798, 9.848], [6.032, 8.28, 3.349], [12.196, 12.399, 8.349], [9.184, 11.102, 7.195]], "S": [[2.113, 8.999, 6.864], [0.417, 13.978, 2.157], [11.479, 13.932, 3.074], [12.509, 2.043, 14.28], [3.089, 1.807, 7.895], [10.39, 10.718, 11.769], [9.098, 4.056, 0.532], [10.985, 6.542, 7.396], [7.053, 11.326, 6.632], [7.116, 6.56, 11.512], [4.91, 7.285, 4.996], [12.705, 8.837, 14.19], [12.122, 6.359, 4.009], [12.373, 5.643, 0.671], [10.036, 12.911, 8.28], [9.077, 9.324, 8.508], [11.138, 3.002, 3.108], [3.549, 11.466, 11.513], [2.228, 11.784, 4.714], [7.962, 9.003, 4.223], [10.457, 10.762, 5.353], [12.524, 10.244, 8.529], [8.813, 3.582, 12.915]], "Se": [[6.317, 0.628, 12.527], [8.044, 13.171, 3.242], [1.506, 10.67, 0.518], [3.169, 6.894, 11.743], [0.292, 3.593, 3.009], [5.105, 13.948, 5.14], [12.294, 12.513, 14.13], [12.107, 4.355, 11.591], [6.469, 6.935, 1.474], [13.121, 13.922, 9.903], [1.158, 4.405, 13.534], [8.827, 14.056, 5.263], [5.785, 9.475, 12.996], [13.342, 3.673, 6.297], [9.099, 3.997, 9.61], [0.207, 9.074, 5.843], [9.339, 0.527, 0.701], [7.044, 6.271, 7.696], [3.501, 5.736, 7.691], [6.819, 0.442, 8.465], [7.051, 11.781, 10.419], [5.372, 8.936, 9.176], [3.88, 13.513, 1.617], [13.105, 13.15, 6.168], [3.907, 12.194, 7.888], [8.377, 10.728, 0.901], [9.463, 3.967, 5.626], [4.913, 4.109, 3.075], [3.728, 3.52, 1.123], [1.553, 9.45, 9.023], [12.487, 3.018, 8.362], [5.693, 3.241, 6.082], [5.077, 10.375, 2.828], [11.413, 7.552, 10.755], [2.231, 6.854, 2.303], [2.105, 5.125, 5.831], [1.037, 13.581, 9.357], [13.1, 10.618, 3.071], [0.038, 6.609, 9.236], [14.254, 10.653, 11.41], [9.407, 7.404, 13.898], [5.287, 3.645, 10.263], [2.122, 1.405, 4.447], [9.657, 0.405, 11.175], [1.54, 3.548, 10.349], [1.486, 14.135, 12.964]]}}, "structure_relaxed_by_dft": {"cubic_cell_side_angstrom": 14.417, "positions_angstrom": {"Ge": [[6.09, 12.532, 8.4], [8.519, 1.332, 13.111], [10.987, 9.895, 9.816], [3.604, 5.879, 3.976], [9.311, 5.261, 7.559], [1.783, 4.661, 1.394], [13.319, 4.132, 13.656], [1.738, 12.989, 0.808], [0.362, 11.355, 5.385], [7.576, 8.61, 0.07], [4.5, 3.465, 8.052], [7.486, 10.854, 2.96], [7.108, 5.225, 9.716], [3.471, 10.583, 9.558], [3.201, 13.436, 3.904], [13.038, 12.544, 2.311], [12.778, 4.608, 2.622], [11.717, 5.126, 5.766], [7.308, 14.112, 10.773], [11.035, 8.919, 12.708], [1.355, 12.453, 11.502], [10.784, 2.5, 0.944], [5.31, 7.917, 11.295], [13.763, 4.427, 9.83], [13.785, 10.732, 13.874], [3.964, 1.409, 5.874], [10.834, 13.201, 5.123], [2.14, 5.83, 9.747], [6.14, 8.286, 3.292], [11.943, 12.928, 8.485], [9.153, 11.235, 7.297]], "S": [[2.354, 8.838, 7.01], [0.367, 13.967, 2.282], [11.506, 13.938, 3.148], [12.641, 2.069, 14.189], [3.044, 1.82, 7.91], [10.415, 10.877, 11.787], [9.33, 4.119, 0.415], [11.149, 6.561, 7.379], [6.998, 11.351, 6.729], [7.119, 6.625, 11.425], [4.964, 7.344, 4.944], [12.633, 8.864, 14.284], [12.37, 6.31, 4.0], [12.555, 5.658, 0.685], [9.709, 13.021, 8.553], [9.237, 9.391, 8.538], [11.299, 2.97, 3.055], [3.426, 11.588, 11.55], [2.437, 11.422, 4.25], [7.995, 9.108, 4.278], [10.494, 11.012, 5.499], [12.581, 10.795, 8.503], [8.904, 3.556, 12.916]], "Se": [[6.293, 0.594, 12.735], [8.034, 13.186, 3.103], [1.439, 10.648, 0.625], [3.167, 6.857, 11.65], [0.418, 3.463, 2.933], [5.184, 13.939, 5.203], [12.319, 12.483, 0.046], [12.192, 4.539, 11.614], [6.748, 6.859, 1.513], [12.93, 14.112, 10.315], [1.237, 4.446, 13.515], [8.623, 14.155, 5.141], [5.671, 9.353, 13.157], [13.484, 3.623, 6.338], [9.188, 4.104, 9.618], [0.694, 8.86, 5.607], [9.469, 0.554, 0.719], [7.151, 6.289, 7.6], [3.592, 5.744, 7.66], [6.605, 0.429, 8.618], [6.871, 11.805, 10.522], [5.314, 9.072, 9.233], [3.89, 13.567, 1.6], [12.519, 14.116, 6.521], [3.795, 12.205, 7.878], [8.58, 10.629, 0.843], [9.639, 3.965, 5.627], [4.846, 4.007, 3.127], [3.846, 3.607, 1.027], [1.484, 9.427, 9.029], [12.573, 2.951, 8.376], [5.666, 3.144, 6.043], [5.196, 10.319, 2.56], [11.746, 7.855, 10.698], [2.218, 6.823, 2.311], [2.179, 5.156, 5.833], [0.737, 13.767, 9.575], [13.232, 10.567, 3.459], [0.031, 6.555, 8.987], [14.192, 10.703, 11.562], [9.452, 7.417, 13.652], [5.384, 3.65, 10.209], [2.062, 1.044, 4.533], [9.549, 0.363, 11.221], [1.529, 3.611, 10.369], [1.378, 14.135, 13.161]]}}, "run_times": ["melt and quench on a learned NEP in LAMMPS, and an anneal on PET-MAD-S 1.6, 6 runs (100 atoms): 775 to 872 s each on 4 vCPUs (AMD EPYC).", "r²SCAN+rVV10 relaxation in VASP, 6 runs (100 atoms): 396 to 4,113 s each on 16 vCPUs (AMD EPYC, Intel Xeon).", "r²SCAN response to a field in VASP, 4 runs (100 atoms): 1,094 to 3,091 s each on 16 vCPUs (AMD EPYC, Intel Xeon).", "r²SCAN+rVV10 force constants in VASP, 3 runs (100 atoms): 518 to 1,166 s each on 16 vCPUs (AMD EPYC, Intel Xeon).", "r²SCAN+rVV10 elastic constants in VASP, 5 runs (100 atoms): 1,101 to 2,342 s each on 16 vCPUs (AMD EPYC, Intel Xeon).", "HSE06 levels in VASP, 4 runs (100 atoms): 143 to 276 s each on 16 vCPUs (AMD EPYC, Intel Xeon).", "r²SCAN optical spectrum in VASP, 4 runs (100 atoms): 447 to 674 s each on 16 vCPUs (AMD EPYC).", "r²SCAN+rVV10 force constants in VASP, with no result: 335 s on 16 vCPUs (AMD EPYC).", "r²SCAN+rVV10 elastic constants in VASP, with no result: 337 s on 16 vCPUs (AMD EPYC)."]}